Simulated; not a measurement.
{"formula": "LuScO3", "space_group": "P6_3/mmc", "property": "Seebeck coefficient against doping and temperature", "of": {"carriers": "holes"}, "method": {"name": "Boltzmann equation at a constant relaxation time, on HSE06's bands with spin–orbit coupling", "program": "The DFT code and BoltzTraP2 26.3.1", "known_error": "In our only tests with gaps over 1 eV in r²SCAN, on three oxides and TiCoSb, whose gaps reach 2.2 eV, it fell short of all 14 measured coefficients, typically by a third. Our tests had bands that were fitted to HSE06's levels at fewer k-points. Our checks add no k-points between the lines that a note describes, so a value can occasionally be off by several times what they show, above all where many bands cross near an edge, as in a supercell."}, "notes": ["Each mass is that of one parabolic band with as many holes and the same conductivity or Seebeck coefficient.", "The values without an axis are for grains of all orientations side by side.", "While one sign of carrier conducts, the coefficient depends on how the relaxation time changes with energy, and not on its length. The second set of values has scattering in proportion to the density of states, which in doped crystals missed measurements by more, nearly always falling short, and sometimes had the wrong sign.", "Doping only moves the Fermi level in the static crystal's bands, which is crude at 10²¹ per cm³. Phonon drag and polarons are left out, and whether the crystal can be so doped or so heated isn't calculated.", "The remaining notes are on the crystal's structure and ground state.", "The gap in r²SCAN is typically 20 to 30% too narrow, by our tests."], "caution": "Some of these results are doubtful; see the notes after them.", "values": {"net_doping_per_cm3": [1e+18, 1e+19, 1e+20, 1e+21], "seebeck_coefficient_microvolt_per_K": {"300 K": [615, 418, 231, 87], "600 K": [729, 531, 336, 164], "900 K": [798, 600, 403, 218]}, "seebeck_coefficient_with_scattering_by_density_of_states_microvolt_per_K": {"300 K": [522, 327, 155, 32], "600 K": [640, 442, 249, 82], "900 K": [707, 509, 313, 130]}, "seebeck_coefficient_by_axis_microvolt_per_K": {"a": {"300 K": [622, 424, 235, 86], "600 K": [730, 531, 336, 162], "900 K": [796, 597, 400, 214]}, "c": {"300 K": [610, 413, 227, 87], "600 K": [729, 531, 336, 166], "900 K": [800, 602, 405, 221]}}, "conductivity_over_relaxation_time_1e18_per_ohm_m_s": {"300 K": [0.022, 0.22, 2.1, 18], "600 K": [0.018, 0.17, 1.7, 15], "900 K": [0.014, 0.14, 1.4, 13]}, "conductivity_over_relaxation_time_by_axis_1e18_per_ohm_m_s": {"a": {"300 K": [0.015, 0.15, 1.4, 12], "600 K": [0.012, 0.12, 1.2, 10], "900 K": [0.0096, 0.095, 0.94, 8.6]}, "c": {"300 K": [0.037, 0.36, 3.5, 28], "600 K": [0.028, 0.28, 2.8, 24], "900 K": [0.023, 0.23, 2.2, 21]}}, "fermi_level_below_the_valence_band_top_eV": {"300 K": [-0.11, -0.05, 0.02, 0.12], "600 K": [-0.3, -0.18, -0.06, 0.09], "900 K": [-0.52, -0.34, -0.16, 0.04]}, "conductivity_mass_in_electron_masses": {"300 K": [1.3, 1.3, 1.3, 1.6], "600 K": [1.6, 1.6, 1.6, 1.9], "900 K": [2.0, 2.0, 2.0, 2.2]}, "seebeck_mass_in_electron_masses": {"300 K": [2.6, 2.6, 2.7, 3.0], "600 K": [3.1, 3.1, 3.1, 3.5], "900 K": [3.5, 3.5, 3.6, 3.7]}, "highest_power_factor_over_relaxation_time_1e10_W_per_m_K2_s": {"300 K": 14, "600 K": 41, "900 K": 60}, "doping_at_that_power_factor_per_cm3": {"300 K": 4e+20, "600 K": 1e+21, "900 K": 1e+21}, "seebeck_coefficient_at_that_power_factor_microvolt_per_K": {"300 K": 130, "600 K": 164, "900 K": 218}, "gap_of_these_bands_eV": 4.77}, "structure": {"cell": {"a": 3.508, "c": 12.288}, "sites": [["Lu", "2a", 0, 0, 0], ["Sc", "2c", "1/3", "2/3", 0.25], ["O", "2b", 0, 0, 0.25], ["O", "4f", "1/3", "2/3", 0.0816]], "relaxed_in": "r²SCAN", "starting_structure": "a calculated one from the Alexandria database"}, "ground_state": {"method": "r²SCAN", "program": "dft", "energy_above_hull_meV_per_atom": 59, "magnetic_order": "none"}, "notes_on_the_results": {"notes": ["HSE06's levels were calculated at every k-point. A rough fit to them, from r²SCAN's bands, served only to choose the first of those k-points.", "The bands have a gap of 4.77 eV, against a gap of 3.36 eV in r²SCAN with spin–orbit coupling.", "The sums count the calculated bands' states within 1.2 eV of the band edges, with BoltzTraP2's limit on the Fermi function's argument (fd._FD_XMAX) set to 60. For the second set, our script finds the mean squared velocity at each energy in bins of 0.005 meV, on up to eight randomly shifted k-meshes.", "BoltzTraP2 interpolated the bands from 273 k-points that symmetry leaves distinct, and misses further points near the edges by about 1 meV. The crystal's lattice planes lie up to 12.3 Å apart, so each k-point near a band edge was put on a line of 12 across the zone, at right angles to those planes. As a check, the sums were repeated with lines of half as many, and with a Fourier series that is smoother from one line to the next, each time with other random shifts. That changes the given tables of Seebeck coefficients and conductivities by 2% or less, with a coefficient's size taken as at least 86 μV/K and at most 500.", "The highest power factor is sought among the dopings of 10¹⁷ to 10²¹ per cm³ that give the coefficient the carriers' own sign, and leave the Fermi level within 0.5 eV of the gap. At 600 and 900 K it is still rising at one of those limits.", "The remaining notes are on the crystal's structure and ground state.", "Another structure of this formula, one from the Materials Project in space group Pnma, lies 16 meV per atom below the crystal."]}, "run_times": {"this_property": ["r²SCAN+SOC single point with band energies, 3 runs (10 atoms, 98 k-points): from 9 s (bands at 41 k-points) to 13 s (bands at 70 k-points) on 16 vCPUs, summing to 33 s.", "r²SCAN+SOC single point with band energies, 2 runs (10 atoms, 98 k-points): 11 s (bands at 10 k-points) and 12 s (bands at 7 k-points) on 4 vCPUs (Intel Xeon).", "Gaussian-process model of a hybrid's correction to the bands, 4 runs: 1 to 3 s each on 4 vCPUs (AMD EPYC), summing to 8 s.", "HSE06+SOC single point with band energies, 3 runs (10 atoms, 50 k-points, light settings): from 1.8 min to 2.4 min (both of those: bands at 12 k-points) on 16 vCPUs (Intel Xeon), summing to 6.5 min.", "HSE06+SOC single point with band energies, 5 runs (10 atoms, 50 k-points, light settings): from 67 s (bands at 9 k-points) to 6.0 min (bands at 71 k-points) on 16 vCPUs (Intel Xeon), summing to 20 min.", "BoltzTraP2, band interpolation and Boltzmann transport, 3 runs (10 atoms, 8 bands): from 12 s (273 irreducible k-points) to 15 s (198 irreducible k-points) on 4 vCPUs (AMD EPYC), summing to 41 s.", "Together these used 7.4 vCPU-hours."]}}